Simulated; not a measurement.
{"formula": "YInBi", "space_group": "I4/mmm", "property": "electric field gradients and quadrupole couplings", "method": {"name": "r²SCAN+rVV10", "program": "dft", "known_error": "In our tests on 74 crystals, 83 quadrupole couplings of various elements lay typically 10% from the measured ones, and within 25% four times in five, though small ones can be far off."}, "notes": ["The gradients are for atoms at rest. Vzz is the tensor's principal value of largest size. A coupling is the size of eQVzz/h, for the isotope's tabulated quadrupole moment Q (Stone, IAEA, INDC(NDS)-0833, 2021, and for Bi arXiv:2503.19488). The gradients are calculated with harder PAW data than usual, which can change the gradients at elements other than Bi by about a tenth.", "Spin–orbit coupling is left out, which can move the gradients at and beside In and Bi. In our tests it moved some heavy elements' by next to nothing, and Bi's in Bi₂Se₃ by over half."], "caution": "Some of these results are doubtful; see the notes after them.", "values": {"sites": {"Y": {"Vzz_1e21_V_per_m2": -0.23, "asymmetry": 0.0}, "In": {"Vzz_1e21_V_per_m2": -21.0, "asymmetry": 0.44, "isotope": "115In", "quadrupole_coupling_size_MHz": 393, "highest_NQR_line_MHz": 64.4}, "Bi": {"Vzz_1e21_V_per_m2": 19.7, "asymmetry": 0.0, "Vzz_axis": "along c (towards a neighbouring Y)", "isotope": "209Bi", "quadrupole_coupling_size_MHz": 201, "highest_NQR_line_MHz": 33.4}}}, "structure": {"cell": {"a": 4.596, "c": 15.966}, "sites": [["Y", "4e", 0, 0, 0.14], ["In", "4c", 0, 0.5, 0], ["Bi", "4e", 0, 0, 0.3395]], "relaxed_in": "r²SCAN+rVV10", "starting_structure": "a calculated one from the Alexandria database"}, "ground_state": {"method": "r²SCAN+rVV10", "program": "dft", "energy_above_hull_meV_per_atom": 121, "magnetic_order": "none"}, "notes_on_the_results": {"notes": ["By Löwdin's projections, Bi's p orbital along the axis of Vzz holds 1.14 electrons, and the two across it 1.23 each on average. These counts move charge from anions to cations, so they compare only between sites with like neighbours, and to about 0.03 electron. In our tests an imbalance of under 0.2 electron followed the gradient poorly.", "At Y and In, a coarser mesh of k-points may change the gradient by up to a quarter, or by 0.04 × 10²¹ V/m² where it is small."]}, "run_times": {"this_property": ["r²SCAN+rVV10 single point with electric field gradients (6 atoms, 2,352 k-points, 800 eV cutoff): 26 s on 16 vCPUs (AMD EPYC).", "r²SCAN+rVV10 single point with electric field gradients (6 atoms, 1,125 k-points, 800 eV cutoff): 27 s on 4 vCPUs (AMD EPYC).", "r²SCAN+rVV10 single point (6 atoms, 512 k-points): 19 s on 4 vCPUs (Intel Xeon).", "Together these used 10 vCPU-minutes."]}}